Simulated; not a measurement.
{"material": "amorphous Zn₅₂Ge₂₉In₁₉ oxide", "family": "amorphous oxide semiconductors", "design": {"base": "Zn", "second": "In", "second_percent": 19, "third": "Ge", "third_percent": 29, "fourth": null, "fourth_percent": 0}, "nominal_atomic_percent": {"Ge": 12.16, "In": 7.97, "O": 58.07, "Zn": 21.8}, "method": "One cell of this glass, which learned potentials quenched from the melt and DFT then relaxed. One cell's values scatter about the glass's. Springs kept the hot anions from pairing. So fast a quench leaves more disorder than a real glass has, and the composition may really crystallise or unmix. VASP then calculated the cells in r²SCAN+rVV10 at one k-point, without spin. A cell counts as relaxed if no force is over 0.15 eV/Å. A learned potential proposes how the ions follow a strain or a field, and directions in which it slides are pinned. That can leave one cell's modulus a fifth too high. The moduli are Voigt's averages, an upper bound. Neighbours are counted within 1.32 times the cation's usual distance to its three nearest anions, and their means are over the cations. The mean bond length averages each kind of bond's median. The formation energy is from the elements' crystals and molecules, whose runs had their own cutoff and k-meshes, with no correction. The electrons' responses are plain r²SCAN's. ε∞ is from our DFT code, by perturbation theory on a 3×3×3 mesh, with the cells as VASP had relaxed them. The ions' part of κ is VASP's, with Born charges from a finite field at one k-point. The spectrum is VASP's, of independent electrons on a 3×3×3 mesh, with the empty bands raised by HSE06's shift. Tauc's line is fitted where α is 30,000 to 200,000 per cm, and no gap is given where it ends well below the cells' lowest transitions. The index is at 633 nm, from our DFT code's ε∞, with that spectrum's dispersion.", "check_against_measurements": {"summary": "Against measurements on dense films and bulk glasses of oxides and oxynitrides, this method's mean error, and its root-mean-square error in a change, were: density 1% low and 5% (45 cases); Young's modulus 18% low and 21% (29 cases); index 1% high and 3% (34 cases); dielectric constant κ 3% low and 37% (76 cases); Tauc gap 13% low and 23% (31 cases, and 1 with no value). Over amorphous materials of all sorts, they were 1% high and 2% for 50 bond lengths, and 1% high and 13% for 53 coordination numbers. No formation energy or thermal conductivity was compared. Those cases had ε∞ from VASP's finite field at one k-point, so the index and κ with our DFT code's ε∞ haven't been compared with measurements.", "properties": {"density": {"bar": "met", "least_change_taken_as_resolved": "12%"}, "Young's modulus": {"bar": "missed, with an error in a change of 21% (23% among films), against a bar of 11% and 64% for predicting no change", "least_change_taken_as_resolved": "26%"}, "refractive index": {"bar": "missed, with an error in a change of 4.1% among films, against a bar of 3.5% and 19% for predicting no change", "least_change_taken_as_resolved": "7%"}, "dielectric constant κ": {"bar": "missed, with an error in a change of 37% (45% among films), against a bar of 15% and 90% for predicting no change", "least_change_taken_as_resolved": "57%"}, "mean bond length": {"bar": "missed, with an error in a change of 2.7% among films, against a bar of 2% and 22% for predicting no change", "least_change_taken_as_resolved": "4%"}, "mean coordination number": {"bar": "missed, with an error in a change of 13% (15% among films), against a bar of 10% and 69% for predicting no change", "least_change_taken_as_resolved": "17%"}}}, "atoms_in_the_cell": {"Ge": 12, "In": 8, "O": 58, "Zn": 22}, "density_g_per_cm3": 5.336, "youngs_modulus_gpa": 92.816, "mean_coordination": 4.524, "mean_bond_length_angstrom": 1.98, "formation_energy_ev_per_atom": -1.673, "static_dielectric_constant": 11.168, "refractive_index": 1.972, "bulk_modulus_gpa": 83.246, "shear_modulus_gpa": 35.313, "electronic_dielectric_constant": 3.733, "hse06_gap_between_levels_at_gamma_ev": 2.622, "failures": [], "structure_from_the_learned_potential": {"cubic_cell_side_angstrom": 10.979, "positions_angstrom": {"Ge": [[3.165, 10.608, 2.545], [6.33, 9.607, 9.65], [10.606, 4.915, 1.054], [8.507, 10.042, 3.569], [1.298, 5.135, 7.699], [7.816, 3.384, 0.717], [9.207, 7.586, 1.53], [6.245, 6.402, 4.739], [4.276, 6.067, 0.049], [5.517, 2.28, 4.608], [7.502, 2.558, 6.739], [3.162, 8.425, 6.214]], "In": [[5.958, 0.68, 1.609], [3.685, 5.237, 5.275], [4.837, 0.472, 7.25], [3.122, 0.52, 10.117], [0.36, 5.453, 4.215], [8.706, 9.934, 7.009], [5.95, 8.411, 1.968], [9.98, 7.278, 9.301]], "O": [[9.421, 2.503, 9.7], [8.536, 1.124, 6.713], [0.499, 8.424, 10.182], [7.026, 3.092, 5.085], [1.056, 0.837, 10.69], [4.846, 5.343, 9.533], [10.397, 5.425, 10.375], [4.185, 3.069, 5.415], [6.113, 2.371, 7.818], [5.701, 6.671, 0.905], [3.41, 7.664, 7.772], [8.089, 8.558, 2.552], [3.813, 2.529, 9.705], [0.203, 4.88, 6.363], [8.411, 6.044, 8.55], [6.266, 9.828, 0.447], [5.516, 6.16, 6.311], [7.322, 4.414, 10.34], [9.54, 3.355, 1.174], [6.045, 7.913, 9.298], [2.973, 4.832, 7.182], [2.178, 9.182, 2.356], [0.866, 6.788, 8.095], [7.735, 10.194, 8.823], [0.656, 1.732, 5.735], [2.944, 7.18, 10.878], [10.562, 10.699, 7.964], [5.025, 10.742, 9.185], [4.484, 9.584, 6.186], [2.951, 1.299, 7.098], [10.931, 7.376, 4.641], [10.695, 8.4, 1.752], [7.668, 0.349, 2.803], [2.948, 7.185, 5.012], [8.514, 7.675, 10.906], [2.347, 0.697, 3.689], [2.148, 4.24, 4.116], [7.943, 5.992, 4.882], [10.232, 10.222, 3.834], [2.257, 10.118, 8.869], [9.502, 8.024, 7.23], [3.77, 0.475, 1.103], [6.698, 2.082, 0.242], [4.879, 10.109, 2.943], [1.037, 3.607, 0.861], [7.784, 9.643, 5.13], [1.327, 3.803, 8.847], [7.168, 4.031, 2.207], [9.27, 5.878, 1.988], [5.859, 7.924, 3.991], [5.758, 0.737, 5.394], [10.057, 3.845, 4.08], [8.757, 3.742, 7.075], [5.153, 2.233, 2.909], [0.898, 5.855, 2.025], [5.236, 5.275, 3.818], [3.799, 4.614, 1.029], [1.616, 9.335, 6.123]], "Zn": [[9.593, 1.281, 8.391], [8.325, 4.404, 3.674], [10.815, 2.208, 0.014], [2.255, 4.39, 2.23], [1.381, 7.776, 0.954], [3.097, 3.024, 7.886], [9.068, 4.289, 9.1], [10.31, 3.148, 5.888], [7.133, 6.433, 10.144], [2.216, 8.124, 9.175], [0.289, 7.899, 6.441], [0.615, 8.703, 3.483], [8.571, 6.227, 6.679], [0.471, 0.553, 4.295], [5.771, 9.783, 4.766], [0.413, 10.282, 9.764], [5.032, 6.714, 8.089], [1.436, 0.035, 7.199], [5.274, 4.144, 2.255], [2.425, 2.3, 5.076], [5.734, 3.218, 9.636], [2.396, 3.599, 10.49]]}}, "structure_relaxed_by_dft": {"cubic_cell_side_angstrom": 10.896, "positions_angstrom": {"Ge": [[3.149, 10.567, 2.532], [6.295, 9.538, 9.604], [10.572, 4.864, 1.055], [8.458, 10.01, 3.508], [1.203, 5.115, 7.642], [7.89, 3.148, 0.516], [9.159, 7.542, 1.551], [6.302, 6.283, 4.689], [4.263, 6.033, 0.016], [5.478, 2.311, 4.532], [7.398, 2.546, 6.689], [3.124, 8.405, 6.156]], "In": [[5.911, 0.685, 1.587], [3.681, 5.237, 5.187], [4.781, 0.5, 7.176], [3.086, 0.53, 10.02], [0.302, 5.406, 4.161], [8.737, 9.874, 6.892], [5.877, 8.309, 1.984], [9.911, 7.24, 9.238]], "O": [[9.093, 2.397, 9.948], [8.333, 1.075, 6.82], [0.508, 8.355, 10.159], [7.017, 3.087, 5.013], [1.048, 0.768, 10.736], [4.778, 5.297, 9.401], [10.309, 5.335, 10.283], [4.179, 3.104, 5.393], [5.985, 2.407, 7.742], [5.71, 6.576, 0.882], [3.394, 7.606, 7.697], [8.014, 8.51, 2.542], [3.754, 2.519, 9.589], [10.882, 4.967, 6.368], [8.385, 5.998, 8.46], [6.216, 9.721, 0.472], [5.516, 6.019, 6.242], [7.266, 4.35, 10.227], [9.565, 3.309, 1.281], [6.064, 7.854, 9.188], [2.839, 4.809, 7.046], [2.191, 9.118, 2.384], [0.872, 6.78, 8.07], [7.759, 10.139, 8.828], [0.629, 1.707, 5.726], [2.978, 7.204, 10.819], [10.375, 10.746, 8.031], [5.003, 10.656, 9.098], [4.473, 9.529, 6.151], [2.904, 1.315, 7.003], [10.824, 7.323, 4.611], [10.615, 8.409, 1.794], [7.683, 0.423, 2.706], [2.936, 7.178, 4.927], [8.473, 7.626, 10.836], [2.308, 0.786, 3.618], [2.108, 4.228, 4.112], [7.995, 5.857, 4.798], [10.17, 10.211, 3.852], [2.208, 10.08, 8.761], [9.454, 7.98, 7.181], [3.754, 0.464, 1.066], [6.595, 1.958, 0.108], [4.857, 10.048, 2.943], [1.103, 3.584, 0.875], [7.734, 9.615, 5.072], [1.228, 3.755, 8.755], [7.197, 3.785, 2.048], [9.241, 5.828, 2.01], [5.845, 7.822, 3.998], [5.71, 0.767, 5.323], [10.028, 3.708, 4.076], [8.685, 3.677, 7.103], [5.062, 2.23, 2.848], [0.939, 5.845, 2.001], [5.27, 5.19, 3.729], [3.791, 4.57, 0.976], [1.583, 9.328, 6.045]], "Zn": [[8.856, 0.942, 8.801], [8.312, 4.228, 3.517], [10.755, 2.12, 0.19], [2.314, 4.371, 2.238], [1.389, 7.745, 1.001], [3.091, 3.043, 7.776], [9.025, 4.222, 9.037], [10.213, 3.094, 5.933], [7.127, 6.35, 10.07], [2.221, 8.102, 9.118], [0.315, 7.858, 6.394], [0.647, 8.692, 3.536], [8.735, 6.031, 6.582], [0.406, 0.75, 4.12], [5.753, 9.705, 4.738], [0.377, 10.204, 9.699], [5.051, 6.688, 7.971], [1.284, 0.151, 7.128], [5.352, 4.121, 2.107], [2.429, 2.284, 5.065], [5.648, 3.247, 9.554], [2.368, 3.606, 10.366]]}}, "run_times": ["r²SCAN response to a field in our DFT code, 4 runs (98 to 100 atoms): 27 to 42 s each on one H100."]}